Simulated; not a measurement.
{"formula": "GaNbVO6", "space_group": "P4_2nm", "property": "magnetic ground state among collinear orders", "method": {"name": "r²SCAN+U (U = 1 eV on V)", "program": "dft", "known_error": "On oxides and halides with a U in our tests, it told rightly whether a magnet has a net moment or is an antiferromagnet in 158 of 184, missed measured ordered moments by 0.3 μB on average, and gave an order to 10 of 11 that really have none. Its competing phases and elements may have used one too. Put on one zero, their energies agreed within 0.13 meV per atom in nine of ten, but about one magnetic run in fifty ended in another state."}, "notes": ["The moments are spins alone, and a site's is that within a sphere whose radius is about 0.4 of its atom's shortest bond.", "A label such as O3 counts that element's sites, in the structure's order.", "A U can give moments to a compound with one d electron that really has none, as it does the metal SrVO₃, and VO₂, whose ions really pair."], "caution": "Some of these results are doubtful; see the notes after them.", "structure": {"cell": {"a": 4.574, "c": 9.017}, "sites": [["Ga", "2a", 0, 0, 0], ["Nb", "2a", 0, 0, 0.3384], ["V", "2a", 0, 0, 0.6692], ["O", "4c", 0.194, 0.194, 0.8304], ["O", "4c", 0.1981, 0.1981, 0.4992], ["O", "4c", 0.2065, 0.2065, 0.1662]], "relaxed_in": "r²SCAN+U (U = 1 eV on V)", "starting_structure": "a calculated one from the Alexandria database"}, "values": {"magnetic_order": "antiferromagnetic", "kind_of_order_is_decided_in_this_method": true, "net_moment_μB_per_formula_unit": 0.0, "site_moments_μB": {"V": [0.81, -0.81], "O3": [0.03, -0.03]}, "list_of_orders": [{"order": "the ground state's order (spins opposed in all of the V–V pairs at 4.57 Å and half at 5.55 Å)", "energy_meV_per_magnetic_atom": -3.3}, {"order": "spins opposed in none of the V–V pairs at 4.57 Å and all at 5.55 Å", "energy_meV_per_magnetic_atom": -3.0}, {"order": "spins opposed in none of the V–V pairs at 4.57 Å and half at 5.55 Å", "energy_meV_per_magnetic_atom": -1.6}, {"order": "spins opposed in half of the V–V pairs at 4.57 Å and half at 5.55 Å", "energy_meV_per_magnetic_atom": -1.3}, {"order": "parallel spins", "energy_meV_per_magnetic_atom": 0}]}, "ground_state": {"method": "r²SCAN+U", "program": "dft", "energy_above_hull_meV_per_atom": 31}, "notes_on_the_results": {"notes": ["By their coarse meshes of k-points, the list's energies can be several meV off.", "Spins are opposed in all of the V–V pairs at 4.57 Å and in half at 5.55 Å. The spins form (111) layers 1.5 Å apart, two up and two down.", "This is the lowest state found from eight collinear starts. The list's distances and energies, per V, are from rougher runs with fewer k-points, on the structure relaxed from parallel spins. With the full k-points, and relaxed only where that promised a gain, this state lies 3.3 meV per V below parallel spins. Relaxing this order promised next to no gain, so its structure is the one to which the parallel start relaxed. The list leaves out the state without moments, which lies at +756.", "The electrons with a U may settle in several states, and this is the lowest that a search found in this cell."]}}